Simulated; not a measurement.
{"material": "amorphous Zr₅₇La₃₃Y₁₀ oxide", "family": "amorphous high-κ oxides", "design": {"base": "Zr", "second": "Y", "second_percent": 10, "third": "La", "third_percent": 33, "fourth": null, "fourth_percent": 0, "nitrogen": 0}, "nominal_atomic_percent": {"La": 11.85, "O": 64.09, "Y": 3.59, "Zr": 20.47}, "method": "The learned potential PET-MAD-S 1.6 cooled 6 melts of about 101 atoms (starting temperature 3800 to 4400 K) at 84 to 290 K/ps, with its pressure corrected to DFT's, to 45% of their starting temperature, and then to 300 K in a few ps. r²SCAN+rVV10 then relaxed each glass's atoms and volume at 0 K. Springs kept the hot anions from pairing. So fast a quench leaves more disorder than a real glass has, and the composition may really crystallise or unmix. VASP then calculated the cells in r²SCAN+rVV10 at one k-point, without spin. A cell counts as relaxed if no force is over 0.15 eV/Å. A learned potential proposes how the ions follow a strain or a field, and directions in which it slides are pinned. That can leave one cell's modulus a fifth too high. The moduli are Voigt's averages, an upper bound. Neighbours are counted within 1.32 times the cation's usual distance to its three nearest anions, and their means are over the cations. The mean bond length averages each kind of bond's median. The formation energy is from the elements' crystals and molecules, whose runs had their own cutoff and k-meshes, with no correction. The electrons' responses are plain r²SCAN's. The spectrum is of independent electrons on a finer mesh, with the empty bands raised by HSE06's shift. Tauc's line is fitted where α is 30,000 to 200,000 per cm, and no gap is given where it ends well below the cells' lowest transitions. The index is at 633 nm, from ε∞ in a finite field, with that spectrum's dispersion.", "check_against_measurements": {"summary": "Against measurements on dense films and bulk glasses of oxides and oxynitrides, this method's mean error, and its root-mean-square error in a change, were: density 1% low and 5% (45 cases); Young's modulus 18% low and 21% (29 cases); index 1% high and 3% (34 cases); dielectric constant κ 3% low and 37% (76 cases); Tauc gap 13% low and 23% (31 cases, and 1 with no value). Over amorphous materials of all sorts, they were 1% high and 2% for 50 bond lengths, and 1% high and 13% for 53 coordination numbers. No formation energy or thermal conductivity was compared.", "properties": {"density": {"bar": "met", "least_change_taken_as_resolved": "12%"}, "Young's modulus": {"bar": "missed, with an error in a change of 21% (23% among films), against a bar of 11% and 64% for predicting no change", "least_change_taken_as_resolved": "26%"}, "refractive index": {"bar": "missed, with an error in a change of 4.1% among films, against a bar of 3.5% and 19% for predicting no change", "least_change_taken_as_resolved": "7%"}, "dielectric constant κ": {"bar": "missed, with an error in a change of 37% (45% among films), against a bar of 15% and 90% for predicting no change", "least_change_taken_as_resolved": "57%"}, "Tauc gap": {"bar": "missed, with an error in a change of 23%, against a bar of 9% and 39% for predicting no change", "least_change_taken_as_resolved": "26%"}, "mean bond length": {"bar": "missed, with an error in a change of 2.7% among films, against a bar of 2% and 22% for predicting no change", "least_change_taken_as_resolved": "4%"}, "mean coordination number": {"bar": "missed, with an error in a change of 13% (15% among films), against a bar of 10% and 69% for predicting no change", "least_change_taken_as_resolved": "17%"}}}, "known_limit": "In the comparison with measurements, five of nine films with much La or Zr had a calculated κ of 1.6 to 1.8 times the measured one, though two of LaLuO₃ had a third too little. So a rise in κ that comes from adding either may not be real.", "density_g_per_cm3": {"mean": 5.724, "standard_error": 0.028, "cells": 6}, "youngs_modulus_gpa": {"mean": 112.117, "standard_error": 3.481, "cells": 6}, "refractive_index": {"mean": 2.116, "standard_error": 0.003, "cells": 4}, "static_dielectric_constant": {"mean": 24.401, "standard_error": 0.187, "cells": 4}, "tauc_gap_ev": {"mean": 5.228, "standard_error": 0.044, "cells": 4}, "mean_coordination": {"mean": 6.569, "standard_error": 0.059, "cells": 6}, "mean_bond_length_angstrom": {"mean": 2.27, "standard_error": 0.006, "cells": 6}, "formation_energy_ev_per_atom": {"mean": -3.737, "standard_error": 0.005, "cells": 6}, "reuss_lower_bound_on_youngs_modulus_gpa": 102.737, "neighbours": {"La": {"O": {"number": 7.236, "median_distance_angstrom": 2.491}}, "O": {"La": {"number": 1.339, "median_distance_angstrom": 2.491}, "Y": {"number": 0.378, "median_distance_angstrom": 2.314}, "Zr": {"number": 1.964, "median_distance_angstrom": 2.11}}, "Y": {"O": {"number": 6.682, "median_distance_angstrom": 2.314}}, "Zr": {"O": {"number": 6.161, "median_distance_angstrom": 2.11}}}, "spectrum": {"note": "Near and below the gap it includes the defect states that so fast a quench leaves.", "photon_energy_ev": [4.2, 4.7, 5.2, 5.7, 6.2, 6.7, 7.2, 7.7, 8.2], "epsilon_2": [0.0, 0.0, 0.026, 0.412, 1.615, 3.365, 4.933, 5.413, 5.322]}, "notes_on_the_results": {"remarks": ["2 of the 6 melts showed Bragg peaks at first, and ended amorphous only when cooled again, faster.", "HSE06's highest filled and lowest empty levels at Γ, which may be a defect's, lie 5.06, 5.11, 5.11, 5.14 eV apart in the cells. It puts the six levels on each side of the gap 1.12 eV further apart, on average, than r²SCAN does.", "Tauc's line is fitted to the cells' mean r²SCAN spectrum of independent electrons, raised by that much, where α is 30,000 to 200,000 cm⁻¹. α first reaches 10,000 cm⁻¹ at 5.40 eV and 100,000 cm⁻¹ at 6.00 eV.", "The cells' own indices are 2.112, 2.125, 2.109, 2.116, and those cells' mean density is 5.752 g/cm³."]}, "run_times": ["melt and quench on the learned potential PET-MAD-S 1.6 (with VASP's single points, to correct its pressure), 6 runs (98 to 103 atoms): 11,632 to 12,731 s each on 4 vCPUs (AMD EPYC).", "r²SCAN+rVV10 relaxation in VASP, 6 runs (98 to 103 atoms): 596 to 1,356 s each on 16 vCPUs (AMD EPYC).", "r²SCAN response to a field in VASP, 4 runs (98 to 103 atoms): 2,577 to 6,155 s each on 16 vCPUs (AMD EPYC).", "r²SCAN+rVV10 force constants in VASP, 4 runs (98 to 103 atoms): 956 to 1,408 s each on 16 vCPUs (AMD EPYC).", "r²SCAN+rVV10 elastic constants in VASP, 6 runs (98 to 103 atoms): 1,080 to 2,565 s each on 16 vCPUs (AMD EPYC).", "HSE06 levels in VASP, 4 runs (98 to 103 atoms): 334 to 826 s each on 16 vCPUs (AMD EPYC).", "r²SCAN optical spectrum in VASP, 4 runs (98 to 103 atoms): 807 to 1,560 s each on 16 vCPUs (AMD EPYC, Intel Xeon)."]}